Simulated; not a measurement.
{"formula": "La3NiPd", "space_group": "C2/m", "property": "surface energy and work function", "of": {"face": "(0 0 1)", "terminations": ["Ni, with La at 0.23 Å beneath it as cut", "La, with La at 0.13 Å and Pd at 1.02 Å beneath it as cut"]}, "method": {"name": "r²SCAN on a slab", "program": "dft", "known_error": "In our r²SCAN tests on four faces of Fe and Ni, work functions were 0.25 to 1.0 eV too low, and Fe's mean surface energy matched measurement; other magnets' are untested."}, "notes": ["The slab was started in the crystal's magnetic order, and no other was tried at the face.", "The surface stress is rough: in our test on one face of a metal, it went from 0.8 to 1.9 N/m with the mesh and the thickness.", "The cut breaks 21.5 La–La (3.68 to 3.84 Å), 12.3 La–Ni (2.90 to 3.54 Å) and 3.1 La–Pd (3.22 Å) bonds per nm², for the two new faces together.", "The slab's two sides differ, so its energy and stress are their means, and any pair of numbers is in the order of the terminations.", "The slab is bare and stoichiometric. A learned potential (PET-OMat) chose its cut and starting positions, from which r²SCAN relaxed it, with its middle held. A reconstruction may have been missed, and no other thickness was tried."], "caution": "The crystal's structure or ground state is in some doubt; see the notes after the results.", "values": {"mean_surface_energy_J_per_m2": 0.79, "work_function_eV": [2.64, 2.86], "mean_tensile_surface_stress_averaged_over_directions_N_per_m": 0.7, "outer_atoms_move_out_from_slab_middle_A": [{"Ni": -0.64}, {"La": -0.15}]}, "structure": {"cell": {"a": 16.105, "b": 4.044, "c": 8.452, "beta": 96.77}, "sites": [["La", "4i", 0.0527, 0, 0.3188], ["La", "4i", 0.2308, 0, 0.6968], ["La", "4i", 0.3939, 0, 0.0411], ["Ni", "4i", 0.214, 0, 0.0688], ["Pd", "4i", 0.4061, 0, 0.4246]], "relaxed_in": "r²SCAN", "starting_structure": "a calculated one from the Alexandria database", "slab": {"atoms": 20, "thickness_A": 16.8, "surface_cell": {"a": 4.04, "b": 8.3, "gamma": 104.1}}}, "ground_state": {"method": "r²SCAN", "program": "dft", "energy_above_hull_meV_per_atom": 29, "magnetic_order": "ferromagnetic", "kind_of_order_is_decided_in_this_method": false}, "notes_on_the_results": {"notes": ["Another cut of this face gives 0.85 J/m².", "The remaining notes are on the crystal's structure and ground state.", "The magnetic order is undecided, since a rougher run with opposed spins, which are slight within the atomic spheres, ended near or below parallel spins and wasn't followed up. DFT often gives a metal weak moments that the real one lacks, so this one's may not be real."]}, "run_times": {"this_property": ["The learned potential PET-OMat, first guess at the structure, which DFT may not use (10 atoms): 9 s on 4 vCPUs (AMD EPYC).", "The learned potential PET-OMat, screening and relaxations of candidate slabs, 3 runs (at most 96 atoms): from 40 s (1 face) to 4.6 min (14 faces) on 16 vCPUs (AMD EPYC), summing to 6.0 min.", "r²SCAN relaxation in a fixed cell, 4 runs (20 atoms, spin-polarised, cell with vacuum): from 1.9 min (45 k-points, 5 steps) to 16 min (45 k-points, 9 steps) on 16 vCPUs, summing to 26 min.", "r²SCAN single point, 7 runs (spin-polarised): from 93 s to 7.2 min (both of those: 20 atoms, 98 k-points, cell with vacuum) on 16 vCPUs, summing to 27 min.", "Together these used 15 vCPU-hours.", "These runs were for 4 cuts of its faces together."]}}